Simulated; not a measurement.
{"formula": "C9H11BO4", "space_group": "P-1", "property": "effective masses", "method": {"name": "r²SCAN+rVV10 without spin–orbit coupling or phonons, as the bare bands' conductivity masses, averaged over each edge's carriers at 300 K", "program": "The DFT code and BoltzTraP2 26.3.1"}, "notes": ["A carrier's mass is the harmonic mean over directions.", "The distance to the next band is the least at one k-point, among the states within 0.1 eV of the edge.", "Values are capped at 50 mₑ. A heavier mass is only rough, and the interpolation's noise can make it far too light.", "Coordinates of k are in the reciprocal axes of the conventional cell.", "The remaining notes are on the crystal's structure and ground state.", "In a crystal of molecules, the gap in r²SCAN+rVV10 was typically 35 to 45% narrower than by G₀W₀ in our tests."], "values": {"electron_mass_mₑ": 4.8, "electron_masses_by_direction_mₑ": {"at 5° from a": 2.3, "at 7° from [01−1]": 7.0, "at 15° from [011]": 22}, "electron_density_of_states_mass_mₑ": 5.5, "effective_density_of_conduction_states_at_300_K_per_cm3": 3.2e+20, "conduction_bottom_at": "zone-boundary point k = (0.5, 0, 0)", "distance_to_the_next_conduction_band_eV": 0.0, "hole_mass_mₑ": 8.9, "hole_masses_by_direction_mₑ": {"at 5° from the normal to the bc plane": 5.2, "at 6° from [011]": 7.4, "at 14° from [01−1]": "over 50"}, "hole_density_of_states_mass_mₑ": 11, "effective_density_of_valence_states_at_300_K_per_cm3": 9.4e+20, "valence_top_at": "near k = (0.42, −0.25, 0.32)", "distance_to_the_next_valence_band_eV": 0.01}, "structure": {"cell": {"a": 5.415, "b": 8.449, "c": 10.132, "alpha": 111.26, "beta": 97.1, "gamma": 95.01}, "sites": [["C", "2i", 0.0488, 0.4747, 0.2922], ["C", "2i", 0.0795, 0.3643, 0.8471], ["C", "2i", 0.1328, 0.503, 0.8077], ["C", "2i", 0.1431, 0.7511, 0.2074], ["C", "2i", 0.2011, 0.7756, 0.7188], ["C", "2i", 0.2451, 0.3156, 0.9519], ["C", "2i", 0.2737, 0.5893, 0.3514], ["C", "2i", 0.3005, 0.167, 0.5217], ["C", "2i", 0.3206, 0.7275, 0.31], ["H", "2i", 0.1623, 0.0522, 0.4844], ["H", "2i", 0.1887, 0.8687, 0.6679], ["H", "2i", 0.2175, 0.8415, 0.8349], ["H", "2i", 0.2328, 0.0699, 0.0758], ["H", "2i", 0.2087, 0.2814, 0.5586], ["H", "2i", 0.3066, 0.5902, 0.8525], ["H", "2i", 0.288, 0.418, 0.0586], ["H", "2i", 0.3669, 0.7125, 0.6947], ["H", "2i", 0.4066, 0.5662, 0.429], ["H", "2i", 0.4205, 0.2789, 0.9143], ["H", "2i", 0.3972, 0.1656, 0.4332], ["B", "2i", 0.1263, 0.8775, 0.1299], ["O", "2i", 0.0238, 0.3447, 0.3391], ["O", "2i", 0.1058, 0.1689, 0.9622], ["O", "2i", 0.2932, 0.0099, 0.1375], ["O", "2i", 0.4697, 0.1559, 0.637]], "relaxed_in": "r²SCAN+rVV10", "starting_structure": "a measured one from the Crystallography Open Database"}, "ground_state": {"method": "r²SCAN+rVV10", "program": "dft", "energy_above_hull_meV_per_atom": 231, "magnetic_order": "none"}, "notes_on_the_results": {"notes": ["Holes, whose edge lies at a point near k = (0.42, −0.25, 0.32): 5.25 mₑ at 5° from the normal to the bc plane, 7.38 at 6° from [011] and 79 at 14° from [01−1], with a harmonic mean of 8.86. Their density-of-states mass, with all bands and valleys, is 11.2 mₑ. At the edge's own wavevector, the next band lies 0.15 eV lower. Among the states within 0.1 eV of the edge, that vertical distance falls to about 0.01 eV.", "The remaining notes are on the crystal's structure and ground state.", "Its volume ends 8% smaller than in the measured structure from which it began. The calculation leaves out thermal and zero-point expansion."], "on_the_method": {"known_error": "We have no test on crystals of molecules or on bands as narrow as its electrons' and holes', whose masses depend strongly on the functional, and whose real carriers often hop as small polarons."}}, "run_times": {"this_property": ["r²SCAN+rVV10 single point with band energies, 5 runs (50 atoms, 30 k-points): from 7 s (bands at 1 k-point) to 34 s (bands at 320 k-points) on 16 vCPUs (AMD EPYC), summing to 1.9 min.", "BoltzTraP2, band interpolation and Boltzmann transport (50 atoms, 5 bands, 331 irreducible k-points): 4 s on 4 vCPUs (AMD EPYC).", "Together these used 31 vCPU-minutes."]}}